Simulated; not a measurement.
{"formula": "KHfS3", "space_group": "C2/c", "property": "band gap", "method": {"name": "HSE06, without phonons or spin–orbit coupling, but for the values that name the coupling", "program": "dft", "known_error": "In our tests on 150 semiconductors to which it gave 1 to 4 eV, HSE06 missed the measured gap by 0.3 eV on average, and was up to about 1 eV too narrow in ionic ones."}, "notes": ["HSE06's band edges were sought on its k-mesh, at points where the ground state's bands lie at or near their edges, and where its own levels pointed to a narrower gap. So a place that symmetry doesn't fix is usually taken from those bands, and is only rough.", "The change that spin–orbit coupling makes to the gap is from HSE06 made self-consistent with it.", "Coordinates of k are in the reciprocal axes of the conventional cell."], "values": {"band_gap_eV": 2.63, "gap_type": "indirect", "valence_top_at": "near k = (0.53, 0.01, 0.35)", "conduction_bottom_at": "near k = (0.44, 0, −0.4)", "least_direct_gap_eV": 2.67, "least_direct_gap_at": "near k = (0.44, 0, −0.4)", "band_gap_with_spin_orbit_eV": 2.63, "least_direct_gap_with_spin_orbit_eV": 2.67}, "structure": {"cell": {"a": 11.9, "b": 13.625, "c": 6.376, "beta": 91.52}, "sites": [["K", "8f", 0.1643, 0.0919, 0.3717], ["Hf", "4e", 0, 0.4241, 0.25], ["Hf", "4e", 0, 0.697, 0.25], ["S", "8f", 0.076, 0.1312, 0.8411], ["S", "8f", 0.1215, 0.3106, 0.4358], ["S", "8f", 0.1235, 0.4297, 0.9286]], "relaxed_in": "r²SCAN+rVV10", "starting_structure": "a calculated one from the Alexandria database"}, "ground_state": {"method": "r²SCAN+rVV10", "program": "dft", "energy_above_hull_meV_per_atom": 33, "band_gap_eV": 1.98, "band_gap_with_spin_orbit_eV": 1.98, "magnetic_order": "none"}, "notes_on_the_results": {"notes": ["At their nearest, the two edges' k-points lie 0.25 Å⁻¹ apart."]}, "run_times": {"this_property": ["HSE06 single point with band energies (20 atoms, 24 k-points, bands at 5 k-points): 34 s on 32 vCPUs (Intel Xeon).", "HSE06 single point with band energies (20 atoms, 8 k-points, bands at 2 k-points): 34 s on 16 vCPUs (Intel Xeon).", "HSE06+SOC single point with band energies (20 atoms, 8 k-points, bands at 2 k-points): 2.1 min on 32 vCPUs (Intel Xeon).", "Together these used 93 vCPU-minutes."]}}